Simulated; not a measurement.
{"formula": "PuZnPN", "space_group": "R-3m", "property": "band gap", "method": {"name": "HSE06, without phonons or spin–orbit coupling", "program": "dft"}, "notes": ["HSE06 exaggerates a metal's splitting of the spins, and can make a half-metal of one that really has no such gap, or no moments.", "The calculation keeps the crystal's symmetry, so it could miss a gap that needs orbitals or charges to order, or atoms to pair.", "The remaining notes are on the crystal's structure and ground state.", "A partly filled 5f shell has several states in r²SCAN, and a calculation can end in one that is up to 0.1 eV per atom above the lowest, with another gap and another ranking of the magnetic orders. In our tests, r²SCAN's volumes for metals with moments on plutonium ran from 6% too small to 10% too large.", "The ground state's moments on plutonium are the spins alone, without the orbital moments that spin–orbit coupling brings. The real moments on plutonium, and their order, may be quite different, and in many such metals they vanish.", "DFT can miss strong correlation in the 5f bands of plutonium, so the real states at the Fermi level may be quite different.", "r²SCAN can give a metal moments that are too large, or that the real one lacks, and can choose the wrong order."], "caution": "Some of these results are doubtful; see the notes after them.", "values": {"band_gap_eV": 0.0, "gap_of_one_spin_eV": 1.72}, "structure": {"cell": {"a": 3.879, "c": 30.43}, "sites": [["Pu", "6c", 0, 0, 0.1209], ["Zn", "6c", 0, 0, 0.3038], ["P", "6c", 0, 0, 0.3871], ["N", "6c", 0, 0, 0.1952]], "relaxed_in": "r²SCAN", "starting_structure": "a calculated one from the Alexandria database"}, "ground_state": {"method": "r²SCAN", "program": "dft", "energy_above_hull_meV_per_atom": 0, "band_gap_eV": 0.0, "band_gap_with_spin_orbit_eV": 0.0, "magnetic_order": "ferromagnetic"}, "notes_on_the_results": {"notes": ["It is a half-metal in HSE06: the minority spin has a gap of 1.72 eV, with the Fermi level about 0.3 eV above the gap's lower edge.", "In r²SCAN it is a half-metal too."], "on_the_method": {"known_error": "In our tests HSE06 and r²SCAN disagreed on which magnets are half-metals, as on Co₂MnSi and Co₂FeSi, and we have no test of one spin's gap against measurement."}}, "run_times": {"this_property": ["HSE06 single point with band energies, 2 runs (8 atoms, 121 k-points, bands at 6 k-points, spin-polarised): 3.9 to 8.7 min each on 16 vCPUs (AMD EPYC).", "PBEsol+U single point, 3 runs (8 atoms, 25 k-points, spin-polarised): 12 to 33 s each on 4 vCPUs (Intel Xeon), summing to 60 s.", "PBEsol+U search for the lowest filling of the orbitals (8 atoms, 25 k-points, spin-polarised, light settings): 2.9 min on 4 vCPUs (Intel Xeon).", "HSE06 single point with band energies, with its SCF unconverged, 4 runs (8 atoms, 121 k-points, bands at 6 k-points, spin-polarised): 53 to 91 s each on 16 vCPUs (AMD EPYC), summing to 4.4 min.", "Together these used 4.8 vCPU-hours."]}}